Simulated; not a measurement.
{"formula": "Mn2TiSe6", "space_group": "C2/m", "property": "band gap", "method": {"name": "HSE06, without phonons or spin–orbit coupling", "program": "dft", "known_error": "In our tests on 44 magnetic insulators of 3d metals, HSE06 missed the measured gap, mostly an edge of absorption, by 0.7 eV on average, and was usually too wide."}, "notes": ["Whether the gap is direct is judged in the zone of the magnetic cell, which is twice as large as the crystal's primitive cell and folds its bands.", "HSE06 can hold up moments and open a false gap in a compound that is really a metal, as many with one d electron or a mixed valence are.", "The remaining notes are on the crystal's structure and ground state.", "r²SCAN+rVV10 can give a metal moments that are too large, or that the real one lacks, and can choose the wrong order."], "caution": "The crystal's structure or ground state is in some doubt; see the notes after the results.", "values": {"band_gap_eV": 0.11, "gap_type": "indirect", "least_direct_gap_eV": 0.28}, "structure": {"cell": {"a": 15.709, "b": 3.538, "c": 7.42, "beta": 107.02}, "sites": [["Mn", "4i", 0.3351, 0, 0.6704], ["Ti", "2a", 0, 0, 0], ["Se", "4i", 0.1697, 0, 0.0986], ["Se", "4i", 0.1705, 0, 0.5658], ["Se", "4i", 0.5001, 0, 0.7528]], "relaxed_in": "r²SCAN+rVV10", "starting_structure": "a calculated one from the Alexandria database"}, "ground_state": {"method": "r²SCAN+rVV10", "program": "dft", "energy_above_hull_meV_per_atom": 17, "band_gap_eV": 0.0, "magnetic_order": "antiferromagnetic"}, "notes_on_the_results": {"notes": ["The remaining notes are on the crystal's structure and ground state.", "The ground state's bands, in r²SCAN+rVV10, touch or overlap only slightly, and that functional can close a real gap."]}, "run_times": {"this_property": ["HSE06 single point with band energies, 2 runs (18 atoms, 48 k-points, spin-polarised): 2.0 min (bands at 5 k-points) and 2.5 min (bands at 9 k-points) on 32 vCPUs (AMD EPYC).", "PBEsol+U single point, 6 runs (18 atoms, 8 k-points, spin-polarised): 17 to 32 s each on 4 vCPUs (AMD EPYC), summing to 2.6 min.", "PBEsol+U search for the lowest filling of the orbitals (18 atoms, 8 k-points, spin-polarised, light settings): 49 s on 4 vCPUs (AMD EPYC).", "HSE06 single point with band energies (18 atoms, 48 k-points, bands at 9 k-points, spin-polarised): 17 min on 32 vCPUs (AMD EPYC).", "Together these used 12 vCPU-hours."]}}